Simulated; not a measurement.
{"formula": "C14H14Zr", "space_group": "Cc", "property": "effective masses", "method": {"name": "r²SCAN+rVV10 without spin–orbit coupling or phonons, as the bare bands' conductivity masses, averaged over each edge's carriers at 300 K", "program": "The DFT code and BoltzTraP2 26.3.1"}, "notes": ["A carrier's mass is the harmonic mean over directions.", "The distance to the next band is the least at one k-point, among the states within 0.1 eV of the edge.", "A density-of-states mass gives the effective density of states at 300 K, and can lie under the conductivity mass where a band isn't parabolic.", "Values are capped at 50 mₑ. A heavier mass is only rough, and the interpolation's noise can make it far too light.", "Coordinates of k are in the reciprocal axes of the conventional cell.", "The remaining notes are on the crystal's structure and ground state.", "In a crystal of molecules, the gap in r²SCAN+rVV10 was typically 35 to 45% narrower than by G₀W₀ in our tests."], "caution": "Some of these results are doubtful; see the notes after them.", "values": {"electron_mass_mₑ": 2.8, "electron_masses_by_direction_mₑ": {"at 9° from [101]": 1.8, "at 3° from [10−1]": 3.7, "along b": 4.4}, "electron_density_of_states_mass_mₑ": 3.9, "effective_density_of_conduction_states_at_300_K_per_cm3": 1.9e+20, "conduction_bottom_at": "near k = (0, 0.2, 0)", "distance_to_the_next_conduction_band_eV": 0.09, "hole_mass_mₑ": 32, "hole_masses_by_direction_mₑ": {"normal to the ab plane": 14, "along a": "over 50", "along b": "over 50"}, "hole_density_of_states_mass_mₑ": 14, "effective_density_of_valence_states_at_300_K_per_cm3": 1.3e+21, "valence_top_at": "near k = (0, 0.2, 0)", "distance_to_the_next_valence_band_eV": 0.0}, "structure": {"cell": {"a": 12.1, "b": 9.104, "c": 9.814, "beta": 92.13}, "sites": [["Zr", "4a", 0.0012, 0.226, -0.0021], ["C", "4a", 0.0411, 0.4822, 0.0772], ["C", "4a", 0.0523, 0.3036, 0.2418], ["C", "4a", 0.089, 0.0029, 0.085], ["C", "4a", 0.115, 0.3906, 0.1541], ["C", "4a", 0.133, 0.2991, 0.8319], ["C", "4a", 0.1514, 0.0706, 0.9848], ["C", "4a", 0.1669, 0.1705, 0.9004], ["C", "4a", 0.2954, 0.317, 0.4736], ["C", "4a", 0.3224, 0.2214, 0.3657], ["C", "4a", 0.3464, 0.454, 0.4508], ["C", "4a", 0.3886, 0.3003, 0.2755], ["C", "4a", 0.4041, 0.4438, 0.3279], ["C", "4a", 0.4328, 0.0484, 0.6185], ["C", "4a", 0.4393, 0.1601, 0.719], ["H", "4a", 0.0484, 0.0997, 0.5554], ["H", "4a", 0.0634, 0.4396, 0.5001], ["H", "4a", 0.0854, 0.223, 0.313], ["H", "4a", 0.1095, 0.2878, 0.7246], ["H", "4a", 0.1259, -0.0015, 0.1878], ["H", "4a", 0.1801, 0.3987, 0.8529], ["H", "4a", 0.2039, 0.3873, 0.1481], ["H", "4a", 0.2466, 0.2887, 0.5599], ["H", "4a", 0.297, 0.1081, 0.3544], ["H", "4a", 0.3424, 0.4504, 0.0155], ["H", "4a", 0.3575, -0.0019, 0.5781], ["H", "4a", 0.3701, 0.2078, 0.7698], ["H", "4a", 0.4222, 0.2563, 0.1836], ["H", "4a", 0.4514, 0.4703, 0.7816]], "relaxed_in": "r²SCAN+rVV10", "starting_structure": "a measured one from the Crystallography Open Database"}, "ground_state": {"method": "r²SCAN+rVV10", "program": "dft", "energy_above_hull_meV_per_atom": 211, "magnetic_order": "none"}, "notes_on_the_results": {"notes": ["Holes, whose edge lies at a point near k = (0, 0.2, 0): 14.2 mₑ normal to the ab plane, 82 along a and 100 along b, with a harmonic mean of 32.3. Their density-of-states mass, with all bands and valleys, is 14.2 mₑ. At the edge's own wavevector, the next band lies 0.10 eV lower. Among the states within 0.1 eV of the edge, that vertical distance falls to zero."], "on_the_method": {"known_error": "We have no test on crystals of molecules or on bands as narrow as its holes', whose masses depend strongly on the functional, and whose real carriers often hop as small polarons."}}, "run_times": {"this_property": ["r²SCAN+rVV10 single point with band energies, 6 runs (58 atoms, 18 k-points): from 10 s (bands at 1 k-point) to 1.7 min (bands at 320 k-points) on 16 vCPUs (AMD EPYC), summing to 5.4 min.", "BoltzTraP2, band interpolation and Boltzmann transport (58 atoms, 6 bands, 411 irreducible k-points): 5 s on 4 vCPUs (Intel Xeon).", "Together these used 87 vCPU-minutes."]}}